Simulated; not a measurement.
{"material": "monolayer BiOBr on Bi(0001)", "family": "contacts to monolayer semiconductors", "design": {"channel": "BiOBr", "contact": "Bi", "face": null}, "system": "monolayer BiOBr on Bi(0001)", "channel": "BiOBr", "contact": "Bi", "contact_structure": "arsenic type", "contact_face": "(0001)", "method": "One unstrained sheet on a slab of the contact, relaxed in r²SCAN+rVV10 by our DFT code, with 0.1 eV of Gaussian smearing, from a structure that the learned potential PET-MAD had chosen and relaxed. The Fermi level and the electrostatic potential are from r²SCAN+rVV10 single points in our DFT code. The work of separation is from r²SCAN+rVV10 single points on the whole and its two parts, in our DFT code. The free sheet's HSE06 band edges, from our DFT code, with spin–orbit shifts from HSE06 runs with and without the coupling in our DFT code, are placed by the electrostatic potential at the sheet's innermost atoms. The values are the cells' weighted mean. The check against measurements used spin–orbit shifts from r²SCAN+rVV10 in VASP, and wasn't repeated with the shifts that are used here.", "check_against_measurements": {"summary": "Against published spectra of 18 monolayers on clean conductors (such as those of Bruix et al.), hole barriers were 0.20 eV off (root mean square, and 0.64 at worst), and the change from one channel to another 0.13 eV off, while three monolayer transistors' electron barriers (Xing et al. and Liu et al.) were 0.16 to 0.63 eV under the calculated ones. The change from one contact to another is much less sure: in those spectra it was 0.23 eV off, no better than predicting no change (0.20), and in devices, mostly of thicker flakes that were calculated as one sheet, it was 0.34 eV off against 0.42, a gain that rests on one laboratory's series, with only 5 of 14 large calculated changes measured at half their size or more. One more measured contact gave no result, as its relaxation didn't settle. A later comparison, with one spectrum each of MoSSe, WSSe, PtTe₂, phosphorene, arsenene and PbI₂ (such as that of Sakano et al.), was worse: their hole barriers were 0.38 eV off (0.73 for phosphorene), and a change of channel 0.41 eV, against 0.73 for predicting none. Beyond those, only the dichalcogenides of Mo and W, PtSe₂, InSe and GaSe were compared. The other properties, the metallic compounds and most of the other contacts weren't.", "properties": {"electron barrier": {"bar": "missed, with an error of 0.23 eV in a change of contact in spectra, against 0.20 for predicting no change, though it met the bar in devices and, over all the spectra, for a change of channel", "least_change_taken_as_resolved": "0.45 eV"}, "hole barrier": {"bar": "missed, with an error of 0.23 eV in a change of contact in spectra, against 0.20 for predicting no change, though it met the bar in devices and, over all the spectra, for a change of channel", "least_change_taken_as_resolved": "0.45 eV"}}, "failed": {"a barrier's change between two contacts, against spectra": "an error in a change of 0.23 eV, against a bar of 0.40 and 0.20 for predicting no change, though it beat that against devices"}}, "limits": "This is an ideal, clean and static contact to an undoped sheet, unlike a metal that is evaporated straight onto one. The free sheet's edges are moved rigidly, which leaves out the contact's screening of the gap and the mixing of their states. Barriers read from transistors can be far lower. Only pure Fe, Co and Ni have spin, and no charge density wave is looked for, though a contact's free top layer can relax into one. The sheet can shift one thin slab's work function by up to about 0.3 eV.", "caution": "Some of these results are doubtful; see the notes after them.", "definitions": "The electron barrier is the sheet's conduction edge less the Fermi level, and the hole barrier the Fermi level less its valence edge. The spacing is between the two facing planes of atoms. The work of separation parts the two without letting either relax.", "free_sheet": {"structure": "matlockite type", "lattice_A": [3.898, 3.898], "ionisation_energy_eV": 7.879, "electron_affinity_eV": 4.886}, "values": {"electron_barrier_eV": -0.412, "hole_barrier_eV": 3.406, "work_function_of_slab_underside_eV": 4.064, "vacuum_level_change_on_adding_sheet_eV": 0.435, "rigid_work_of_separation_J_per_m2": 0.272, "spacing_between_outer_planes_A": 3.097}, "cells": [{"contact_thickness": "6 planes", "contact_strains": [-0.004, -0.0142], "area_A2": 121.58, "weight": 0.5, "values": {"electron_barrier_eV": -0.408, "hole_barrier_eV": 3.401, "work_function_of_slab_underside_eV": 4.082, "vacuum_level_change_on_adding_sheet_eV": 0.417, "rigid_work_of_separation_J_per_m2": 0.27, "spacing_between_outer_planes_A": 3.083}, "largest_force_eV_per_A": 0.028, "structure_from_learned_potential": {"cell_A": [[-7.797, 0.0, 0.0], [-3.898, -15.594, 0.0], [0.0, 0.0, 32.851]], "symbols": ["Bi", "Br", "Bi", "O", "O", "Br", "Bi", "Br", "Bi", "O", "O", "Br", "Bi", "Br", "Bi", "O", "O", "Br", "Bi", "Br", "Bi", "O", "O", "Br", "Bi", "Br", "Bi", "O", "O", "Br", "Bi", "Br", "Bi", "O", "O", "Br", "Bi", "Br", "Bi", "O", "O", "Br", "Bi", "Br", "Bi", "O", "O", "Br", "Bi", "Bi", "Bi", "Bi", "Bi", "Bi", "Bi", "Bi", "Bi", "Bi", "Bi", "Bi", "Bi", "Bi", "Bi", "Bi", "Bi", "Bi", "Bi", "Bi", "Bi", "Bi", "Bi", "Bi", "Bi", "Bi", "Bi", "Bi", "Bi", "Bi", "Bi", "Bi", "Bi", "Bi", "Bi", "Bi", "Bi", "Bi", "Bi", "Bi", "Bi", "Bi"], "positions_A": [[-17.562, -26.972, 24.252], [-15.615, -25.023, 25.848], [-15.614, -25.029, 21.748], [-17.558, -25.025, 22.98], [-15.611, -26.973, 22.979], [-17.581, -26.976, 20.095], [-17.562, -23.074, 24.244], [-15.616, -21.126, 25.844], [-15.615, -21.128, 21.743], [-17.562, -21.126, 22.975], [-15.612, -23.076, 22.974], [-17.571, -23.081, 20.083], [-17.562, -19.176, 24.244], [-15.615, -17.23, 25.848], [-15.614, -17.228, 21.745], [-17.563, -17.227, 22.978], [-15.613, -19.177, 22.978], [-17.55, -19.182, 20.074], [-13.66, -26.972, 24.251], [-11.716, -25.024, 25.848], [-11.714, -25.026, 21.745], [-13.665, -25.025, 22.978], [-11.714, -26.973, 22.989], [-13.636, -26.975, 20.08], [-13.663, -23.074, 24.244], [-11.717, -21.128, 25.844], [-11.716, -21.125, 21.743], [-13.663, -21.126, 22.975], [-11.715, -23.074, 22.979], [-13.649, -23.071, 20.074], [-13.664, -19.177, 24.244], [-11.717, -17.232, 25.848], [-11.716, -17.224, 21.748], [-13.66, -17.227, 22.979], [-11.714, -19.176, 22.974], [-13.671, -19.169, 20.08], [-13.664, -15.279, 24.251], [-11.716, -13.33, 25.85], [-11.715, -13.33, 21.758], [-13.659, -13.329, 22.986], [-11.713, -15.278, 22.979], [-13.682, -15.274, 20.094], [-9.762, -15.279, 24.251], [-7.817, -13.33, 25.851], [-7.816, -13.33, 21.75], [-9.766, -13.329, 22.984], [-7.816, -15.279, 22.988], [-9.738, -15.278, 20.081], [-7.827, -4.491, 17.079], [-3.921, -2.206, 17.094], [-0.036, -0.025, 17.049], [-7.82, -8.933, 17.096], [-3.928, -6.65, 17.075], [-7.815, -13.366, 17.103], [-3.935, -11.12, 17.047], [-2.635, 0.009, 15.454], [-10.399, -13.371, 15.47], [-6.535, -11.15, 15.454], [-2.618, -4.429, 15.462], [-6.505, -2.264, 15.465], [-2.606, -8.882, 15.464], [-6.519, -6.714, 15.464], [-1.3, -2.228, 12.868], [-5.198, 0.0, 12.868], [-5.198, -13.366, 12.868], [-9.096, -6.683, 12.868], [-5.198, -4.455, 12.868], [-9.096, -11.138, 12.868], [-5.198, -8.911, 12.868], [-7.797, -13.366, 11.248], [-3.898, -11.138, 11.248], [-7.797, -8.911, 11.248], [-3.898, -2.228, 11.248], [-7.797, 0.0, 11.248], [-3.898, -6.683, 11.248], [-7.797, -4.455, 11.248], [-2.599, 0.0, 8.629], [-10.396, -13.366, 8.629], [-6.497, -11.138, 8.629], [-2.599, -4.455, 8.629], [-6.497, -2.228, 8.629], [-2.599, -8.911, 8.629], [-6.497, -6.683, 8.629], [-9.096, -11.138, 7.0], [-5.198, -8.911, 7.0], [-9.096, -6.683, 7.0], [-5.198, 0.0, 7.0], [-5.198, -13.366, 7.0], [-5.198, -4.455, 7.0], [-1.3, -2.228, 7.0]]}, "structure_after_dft": {"cell_A": [[-7.797, 0.0, 0.0], [-3.898, -15.594, 0.0], [0.0, 0.0, 32.851]], "symbols": ["Bi", "Br", "Bi", "O", "O", "Br", "Bi", "Br", "Bi", "O", "O", "Br", "Bi", "Br", "Bi", "O", "O", "Br", "Bi", "Br", "Bi", "O", "O", "Br", "Bi", "Br", "Bi", "O", "O", "Br", "Bi", "Br", "Bi", "O", "O", "Br", "Bi", "Br", "Bi", "O", "O", "Br", "Bi", "Br", "Bi", "O", "O", "Br", "Bi", "Bi", "Bi", "Bi", "Bi", "Bi", "Bi", "Bi", "Bi", "Bi", "Bi", "Bi", "Bi", "Bi", "Bi", "Bi", "Bi", "Bi", "Bi", "Bi", "Bi", "Bi", "Bi", "Bi", "Bi", "Bi", "Bi", "Bi", "Bi", "Bi", "Bi", "Bi", "Bi", "Bi", "Bi", "Bi", "Bi", "Bi", "Bi", "Bi", "Bi", "Bi"], "positions_A": [[-17.565, -26.974, 24.227], [-15.612, -25.022, 25.809], [-15.613, -25.025, 21.735], [-17.557, -25.025, 22.971], [-15.612, -26.974, 22.967], [-17.584, -26.977, 20.124], [-17.563, -23.076, 24.228], [-15.612, -21.124, 25.809], [-15.613, -21.127, 21.732], [-17.561, -21.126, 22.972], [-15.612, -23.076, 22.97], [-17.569, -23.08, 20.122], [-17.561, -19.177, 24.228], [-15.611, -17.227, 25.809], [-15.613, -17.228, 21.727], [-17.566, -17.227, 22.972], [-15.613, -19.178, 22.974], [-17.55, -19.181, 20.12], [-13.662, -26.974, 24.227], [-11.713, -25.022, 25.809], [-11.715, -25.024, 21.726], [-13.668, -25.025, 22.971], [-11.715, -26.973, 22.977], [-13.637, -26.972, 20.11], [-13.663, -23.076, 24.228], [-11.713, -21.124, 25.809], [-11.715, -21.126, 21.731], [-13.663, -21.126, 22.972], [-11.714, -23.074, 22.974], [-13.649, -23.071, 20.117], [-13.664, -19.177, 24.228], [-11.714, -17.227, 25.809], [-11.715, -17.228, 21.735], [-13.659, -17.227, 22.972], [-11.714, -19.175, 22.971], [-13.668, -19.172, 20.124], [-13.666, -15.279, 24.228], [-11.714, -13.326, 25.809], [-11.715, -13.329, 21.737], [-13.657, -13.329, 22.971], [-11.714, -15.277, 22.968], [-13.684, -15.276, 20.125], [-9.763, -15.279, 24.228], [-7.814, -13.328, 25.809], [-7.816, -13.329, 21.724], [-9.771, -13.329, 22.971], [-7.816, -15.278, 22.977], [-9.74, -15.28, 20.111], [-7.825, -4.497, 17.031], [-3.917, -2.194, 17.056], [-0.036, -0.021, 17.003], [-7.814, -8.942, 17.06], [-3.928, -6.645, 17.026], [-7.809, -13.364, 17.074], [-3.935, -11.123, 17.001], [-2.634, 0.018, 15.396], [-10.387, -13.369, 15.417], [-6.534, -11.154, 15.396], [-2.618, -4.421, 15.405], [-6.499, -2.26, 15.412], [-2.598, -8.884, 15.412], [-6.519, -6.719, 15.403], [-1.3, -2.228, 12.863], [-5.198, 0.0, 12.863], [-5.198, -13.366, 12.863], [-9.096, -6.683, 12.863], [-5.198, -4.455, 12.863], [-9.096, -11.138, 12.863], [-5.198, -8.911, 12.863], [-7.797, -13.366, 11.244], [-3.898, -11.138, 11.244], [-7.797, -8.911, 11.244], [-3.898, -2.228, 11.244], [-7.797, 0.0, 11.244], [-3.898, -6.683, 11.244], [-7.797, -4.455, 11.244], [-2.599, 0.0, 8.709], [-10.396, -13.366, 8.709], [-6.497, -11.138, 8.709], [-2.599, -4.455, 8.709], [-6.497, -2.228, 8.709], [-2.599, -8.911, 8.709], [-6.497, -6.683, 8.709], [-9.096, -11.138, 7.077], [-5.198, -8.911, 7.077], [-9.096, -6.683, 7.077], [-5.198, 0.0, 7.077], [-5.198, -13.366, 7.077], [-5.198, -4.455, 7.077], [-1.3, -2.228, 7.077]]}}, {"contact_thickness": "8 planes", "contact_strains": [-0.004, -0.0142], "area_A2": 121.58, "weight": 0.5, "values": {"electron_barrier_eV": -0.416, "hole_barrier_eV": 3.41, "work_function_of_slab_underside_eV": 4.047, "vacuum_level_change_on_adding_sheet_eV": 0.454, "rigid_work_of_separation_J_per_m2": 0.274, "spacing_between_outer_planes_A": 3.11}, "largest_force_eV_per_A": 0.009, "structure_from_learned_potential": {"cell_A": [[-7.797, 0.0, 0.0], [-3.898, -15.594, 0.0], [0.0, 0.0, 37.034]], "symbols": ["Bi", "Br", "Bi", "O", "O", "Br", "Bi", "Br", "Bi", "O", "O", "Br", "Bi", "Br", "Bi", "O", "O", "Br", "Bi", "Br", "Bi", "O", "O", "Br", "Bi", "Br", "Bi", "O", "O", "Br", "Bi", "Br", "Bi", "O", "O", "Br", "Bi", "Br", "Bi", "O", "O", "Br", "Bi", "Br", "Bi", "O", "O", "Br", "Bi", "Bi", "Bi", "Bi", "Bi", "Bi", "Bi", "Bi", "Bi", "Bi", "Bi", "Bi", "Bi", "Bi", "Bi", "Bi", "Bi", "Bi", "Bi", "Bi", "Bi", "Bi", "Bi", "Bi", "Bi", "Bi", "Bi", "Bi", "Bi", "Bi", "Bi", "Bi", "Bi", "Bi", "Bi", "Bi", "Bi", "Bi", "Bi", "Bi", "Bi", "Bi", "Bi", "Bi", "Bi", "Bi", "Bi", "Bi", "Bi", "Bi", "Bi", "Bi", "Bi", "Bi", "Bi", "Bi"], "positions_A": [[-9.76, -11.958, 28.427], [-7.812, -10.011, 30.026], [-7.813, -10.008, 25.926], [-9.761, -10.009, 27.158], [-7.812, -11.957, 27.162], [-9.752, -11.957, 24.258], [-9.761, -8.062, 28.428], [-7.812, -6.116, 30.03], [-7.814, -6.108, 25.933], [-9.759, -6.11, 27.163], [-7.812, -8.059, 27.158], [-9.776, -8.055, 24.264], [-9.762, -4.163, 28.436], [-7.812, -2.214, 30.032], [-7.814, -2.213, 25.942], [-9.759, -2.213, 27.169], [-7.812, -4.162, 27.163], [-9.792, -4.158, 24.275], [-5.863, -11.956, 28.428], [-3.914, -10.01, 30.026], [-3.915, -10.012, 25.927], [-5.863, -10.01, 27.159], [-3.914, -11.959, 27.158], [-5.879, -11.962, 24.266], [-5.862, -8.059, 28.428], [-3.914, -6.114, 30.03], [-3.914, -6.112, 25.928], [-5.865, -6.111, 27.162], [-3.913, -8.062, 27.162], [-5.855, -8.061, 24.259], [-5.858, -4.162, 28.434], [-3.913, -2.214, 30.034], [-3.913, -2.213, 25.932], [-5.865, -2.213, 27.168], [-3.913, -4.162, 27.172], [-5.843, -4.161, 24.266], [-5.858, -0.262, 28.433], [-3.914, 1.687, 30.03], [-3.914, 1.686, 25.928], [-5.865, 1.686, 27.162], [-3.913, -0.262, 27.171], [-5.843, -0.264, 24.266], [-1.965, -0.261, 28.436], [-0.015, 1.688, 30.03], [-0.017, 1.682, 25.932], [-1.962, 1.685, 27.163], [-0.015, -0.263, 27.163], [-1.995, -0.266, 24.276], [-7.84, -4.476, 21.24], [-3.925, -2.227, 21.293], [-0.043, 0.02, 21.24], [-7.832, -8.941, 21.268], [-3.927, -6.665, 21.284], [-7.827, -13.383, 21.284], [-3.932, -11.108, 21.266], [-2.644, -0.01, 19.643], [-10.41, -13.34, 19.648], [-6.523, -11.164, 19.649], [-2.644, -4.447, 19.642], [-6.51, -2.229, 19.655], [-2.624, -8.887, 19.647], [-6.512, -6.713, 19.65], [-1.3, -2.228, 17.061], [-5.198, 0.0, 17.061], [-5.198, -13.366, 17.061], [-9.096, -6.683, 17.061], [-5.198, -4.455, 17.061], [-9.096, -11.138, 17.061], [-5.198, -8.911, 17.061], [-7.797, -13.366, 15.441], [-3.898, -11.138, 15.441], [-7.797, -8.911, 15.441], [-3.898, -2.228, 15.441], [-7.797, 0.0, 15.441], [-3.898, -6.683, 15.441], [-7.797, -4.455, 15.441], [-2.599, 0.0, 12.87], [-10.396, -13.366, 12.87], [-6.497, -11.138, 12.87], [-2.599, -4.455, 12.87], [-6.497, -2.228, 12.87], [-2.599, -8.911, 12.87], [-6.497, -6.683, 12.87], [-9.096, -11.138, 11.249], [-5.198, -8.911, 11.249], [-9.096, -6.683, 11.249], [-5.198, 0.0, 11.249], [-5.198, -13.366, 11.249], [-5.198, -4.455, 11.249], [-1.3, -2.228, 11.249], [-7.797, -13.366, 8.632], [-3.898, -11.138, 8.632], [-7.797, -8.911, 8.632], [-3.898, -2.228, 8.632], [-7.797, 0.0, 8.632], [-3.898, -6.683, 8.632], [-7.797, -4.455, 8.632], [-2.599, -8.911, 7.0], [-6.497, -6.683, 7.0], [-2.599, -4.455, 7.0], [-10.396, -13.366, 7.0], [-6.497, -11.138, 7.0], [-6.497, -2.228, 7.0], [-6.497, -15.594, 7.0]]}, "structure_after_dft": {"cell_A": [[-7.797, 0.0, 0.0], [-3.898, -15.594, 0.0], [0.0, 0.0, 37.034]], "symbols": ["Bi", "Br", "Bi", "O", "O", "Br", "Bi", "Br", "Bi", "O", "O", "Br", "Bi", "Br", "Bi", "O", "O", "Br", "Bi", "Br", "Bi", "O", "O", "Br", "Bi", "Br", "Bi", "O", "O", "Br", "Bi", "Br", "Bi", "O", "O", "Br", "Bi", "Br", "Bi", "O", "O", "Br", "Bi", "Br", "Bi", "O", "O", "Br", "Bi", "Bi", "Bi", "Bi", "Bi", "Bi", "Bi", "Bi", "Bi", "Bi", "Bi", "Bi", "Bi", "Bi", "Bi", "Bi", "Bi", "Bi", "Bi", "Bi", "Bi", "Bi", "Bi", "Bi", "Bi", "Bi", "Bi", "Bi", "Bi", "Bi", "Bi", "Bi", "Bi", "Bi", "Bi", "Bi", "Bi", "Bi", "Bi", "Bi", "Bi", "Bi", "Bi", "Bi", "Bi", "Bi", "Bi", "Bi", "Bi", "Bi", "Bi", "Bi", "Bi", "Bi", "Bi", "Bi"], "positions_A": [[-9.761, -11.959, 28.401], [-7.813, -10.01, 29.986], [-7.813, -10.009, 25.904], [-9.762, -10.01, 27.145], [-7.813, -11.958, 27.147], [-9.751, -11.956, 24.288], [-9.763, -8.06, 28.401], [-7.813, -6.112, 29.986], [-7.813, -6.11, 25.909], [-9.758, -6.111, 27.146], [-7.812, -8.059, 27.144], [-9.77, -8.055, 24.295], [-9.764, -4.162, 28.402], [-7.813, -2.213, 29.987], [-7.813, -2.213, 25.911], [-9.756, -2.213, 27.146], [-7.812, -4.162, 27.142], [-9.784, -4.159, 24.3], [-5.864, -11.959, 28.401], [-3.914, -10.01, 29.986], [-3.915, -10.01, 25.904], [-5.863, -10.01, 27.145], [-3.914, -11.96, 27.143], [-5.872, -11.964, 24.295], [-5.863, -8.06, 28.401], [-3.914, -6.112, 29.986], [-3.915, -6.111, 25.9], [-5.868, -6.111, 27.145], [-3.914, -8.062, 27.147], [-5.853, -8.063, 24.289], [-5.862, -4.162, 28.402], [-3.914, -2.213, 29.987], [-3.915, -2.213, 25.899], [-5.87, -2.213, 27.146], [-3.915, -4.163, 27.151], [-5.839, -4.162, 24.284], [-5.862, -0.264, 28.402], [-3.914, 1.686, 29.987], [-3.915, 1.686, 25.9], [-5.868, 1.686, 27.145], [-3.915, -0.263, 27.151], [-5.839, -0.263, 24.284], [-1.967, -0.264, 28.402], [-0.016, 1.686, 29.986], [-0.016, 1.685, 25.909], [-1.961, 1.686, 27.146], [-0.015, -0.264, 27.142], [-1.988, -0.266, 24.3], [-7.838, -4.474, 21.147], [-3.915, -2.228, 21.222], [-0.042, 0.015, 21.146], [-7.83, -8.95, 21.174], [-3.92, -6.654, 21.206], [-7.818, -13.396, 21.207], [-3.932, -11.102, 21.172], [-2.644, -0.016, 19.543], [-10.399, -13.339, 19.558], [-6.524, -11.175, 19.548], [-2.643, -4.44, 19.543], [-6.492, -2.23, 19.562], [-2.624, -8.876, 19.549], [-6.502, -6.713, 19.558], [-1.3, -2.228, 17.028], [-5.198, 0.0, 17.028], [-5.198, -13.366, 17.028], [-9.096, -6.683, 17.028], [-5.198, -4.455, 17.028], [-9.096, -11.138, 17.028], [-5.198, -8.911, 17.028], [-7.797, -13.366, 15.403], [-3.898, -11.138, 15.403], [-7.797, -8.911, 15.403], [-3.898, -2.228, 15.403], [-7.797, 0.0, 15.403], [-3.898, -6.683, 15.403], [-7.797, -4.455, 15.403], [-2.599, 0.0, 12.914], [-10.396, -13.366, 12.914], [-6.497, -11.138, 12.914], [-2.599, -4.455, 12.914], [-6.497, -2.228, 12.914], [-2.599, -8.911, 12.914], [-6.497, -6.683, 12.914], [-9.096, -11.138, 11.289], [-5.198, -8.911, 11.289], [-9.096, -6.683, 11.289], [-5.198, 0.0, 11.289], [-5.198, -13.366, 11.289], [-5.198, -4.455, 11.289], [-1.3, -2.228, 11.289], [-7.797, -13.366, 8.775], [-3.898, -11.138, 8.775], [-7.797, -8.911, 8.775], [-3.898, -2.228, 8.775], [-7.797, 0.0, 8.775], [-3.898, -6.683, 8.775], [-7.797, -4.455, 8.775], [-2.599, -8.911, 7.143], [-6.497, -6.683, 7.143], [-2.599, -4.455, 7.143], [-10.396, -13.366, 7.143], [-6.497, -11.138, 7.143], [-6.497, -2.228, 7.143], [-6.497, -15.594, 7.143]]}}], "notes_on_the_results": {"notes": ["in the slab's own method the sheet's conduction edge lies at −0.23 eV from the Fermi level, so with 0.1 eV of smearing electrons enter that band and hold the Fermi level there; the electron barrier uses HSE06's edge with its spin–orbit shift, which lies at −0.18 eV from that one", "a negative electron barrier means that there is none, and its size is overstated, by up to 0.18 eV, since in the slab's own method, which has no spin–orbit coupling, that band begins to fill so much later"]}, "run_times": ["starting structure from the learned potential PET-MAD, 2 runs (90 to 104 atoms): 55 to 58 s each on 16 vCPUs (AMD EPYC).", "r²SCAN+rVV10 relaxation in our DFT code (90 atoms): 609 s on 16 vCPUs (AMD EPYC).", "r²SCAN+rVV10 single point in our DFT code, 2 runs (90 to 104 atoms): 128 to 211 s each on 60 vCPUs (AMD EPYC).", "r²SCAN+rVV10 single points on the whole and its two parts in our DFT code (90 atoms): 898 s on 16 vCPUs (Intel Xeon).", "r²SCAN+rVV10 relaxation in our DFT code (104 atoms): 432 s on 60 vCPUs (Intel Xeon).", "r²SCAN+rVV10 single points on the whole and its two parts in our DFT code (104 atoms): 234 s on 60 vCPUs (AMD EPYC).", "HSE06 run on the free sheet of BiOBr for its spin–orbit shifts, without the coupling, started from r²SCAN, in our DFT code (6 atoms): 557 s on 16 vCPUs (Intel Xeon).", "HSE06 run on the free sheet of BiOBr for its spin–orbit shifts, with the coupling, started from r²SCAN, in our DFT code (6 atoms): 3,389 s on 16 vCPUs (Intel Xeon)."]}